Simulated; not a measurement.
{"formula": "TaGa", "space_group": "Cmcm", "property": "plasma frequency and Fermi velocity", "method": {"name": "r²SCAN", "program": "The DFT code and BoltzTraP2 26.3.1", "known_error": "In our tests on 28 metals, its plasma frequencies missed the measured ones by 13% in the median and were mostly too high, most of all in the magnets Fe and FeSn, at 1.7 and 2.6 times the measured."}, "notes": ["BoltzTraP2 interpolated the bands from 9612 irreducible k-points. The sums over the Fermi surface are at 300 K, without spin–orbit coupling. The plasma frequency is Drude's, unscreened. All electrons are taken to have one mean free path λ, which isn't calculated. Correlations that make electrons heavier are left out."], "values": {"plasma_frequency_eV": 3.37, "rms_fermi_velocity_1e5_m_per_s": 5.74, "resistivity_times_mean_free_path_1e-16_ohm_m2": 27.3, "lowest_plasma_frequency_eV": 3.03, "highest_plasma_frequency_eV": 3.59, "resistivity_times_mean_free_path_along_best_axis_1e-16_ohm_m2": 25.3, "resistivity_times_mean_free_path_along_worst_axis_1e-16_ohm_m2": 28.5}, "structure": {"cell": {"a": 3.502, "b": 9.892, "c": 3.735}, "sites": [["Ta", "4c", 0, 0.1579, 0.25], ["Ga", "4c", 0, 0.4223, 0.25]], "relaxed_in": "r²SCAN", "starting_structure": "a calculated one from the Alexandria database"}, "ground_state": {"method": "r²SCAN", "program": "dft", "energy_above_hull_meV_per_atom": 52, "magnetic_order": "none"}, "notes_on_the_results": {"notes": ["The plasma frequency is 3.59 eV along c, 3.47 along b and 3.03 along a, with a root mean square of 3.37. On their own k-mesh, these sums have 0.21 states per eV and atom at the Fermi level.", "The resistivity times λ is 25.3 × 10⁻¹⁶ Ω m² along c, 28.4 along a and 28.5 along b, with a harmonic mean of 27.3."]}, "run_times": {"this_property": ["r²SCAN single point with band energies, 6 runs (4 atoms, 672 k-points): from 9 s (bands at 320 k-points) to 15 s (bands at 516 k-points) on 4 vCPUs (AMD EPYC), summing to 69 s.", "r²SCAN single point with band energies, 5 runs (4 atoms, 672 k-points): from 9 s (bands at 1,368 k-points) to 15 s (bands at 3,204 k-points) on 16 vCPUs (AMD EPYC), summing to 65 s.", "BoltzTraP2, band interpolation and Boltzmann transport, 3 runs (4 atoms, 4 bands): from 9 s (516 irreducible k-points) to 16 s (1,368 irreducible k-points) on 4 vCPUs (AMD EPYC), summing to 36 s.", "BoltzTraP2, band interpolation and Boltzmann transport, 2 runs (4 atoms, 4 bands): 38 s (3,406 irreducible k-points) and 5.4 min (9,612 irreducible k-points) on 32 vCPUs (AMD EPYC).", "Together these used 3.6 vCPU-hours."]}}